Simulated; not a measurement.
{"formula": "Mg2ICl3", "space_group": "P-3m1", "property": "effective masses", "method": {"name": "r²SCAN+rVV10 without spin–orbit coupling or phonons, as the bare bands' conductivity masses, averaged over each edge's carriers at 300 K", "program": "The DFT code and BoltzTraP2 26.3.1", "known_error": "In our tests against HSE06 with spin–orbit coupling, r²SCAN's mean masses were 8% off for the electrons of 12 semiconductors and 13% off for the holes of nine, which were mostly too light."}, "notes": ["A carrier's mass is the harmonic mean over directions.", "The distance to the next band is the least at one k-point, among the states within 0.1 eV of the edge.", "Spin–orbit coupling on its heavy atoms can change the masses markedly.", "Spin–orbit coupling splits a degenerate valence top, and can make the holes' density-of-states mass lighter.", "The remaining notes are on the crystal's structure and ground state.", "The gap of a halide in r²SCAN+rVV10 is typically 25 to 35% too narrow, by our tests.", "With spin–orbit coupling a gap in r²SCAN+rVV10 is usually too narrow, so it needn't be nearer the real one than the gap without."], "values": {"electron_mass_mₑ": 0.37, "electron_masses_by_direction_mₑ": {"in the ab plane": 0.36, "along c": 0.4}, "electron_density_of_states_mass_mₑ": 0.36, "effective_density_of_conduction_states_at_300_K_per_cm3": 5.5e+18, "conduction_bottom_at": "Γ", "distance_to_the_next_conduction_band_eV": 0.59, "hole_mass_mₑ": 2.3, "hole_masses_by_direction_mₑ": {"in the ab plane": 1.6, "along c": 25}, "hole_density_of_states_mass_mₑ": 6.6, "effective_density_of_valence_states_at_300_K_per_cm3": 4.2e+20, "valence_top_at": "A", "distance_to_the_next_valence_band_eV": 0.0}, "structure": {"cell": {"a": 7.484, "c": 6.416}, "sites": [["Mg", "1a", 0, 0, 0], ["Mg", "3e", 0.5, 0, 0], ["I", "2d", "1/3", "2/3", 0.292], ["Cl", "6i", 0.1678, 0.8322, 0.7966]], "relaxed_in": "r²SCAN+rVV10", "starting_structure": "a calculated one from the Alexandria database"}, "ground_state": {"method": "r²SCAN+rVV10", "program": "dft", "energy_above_hull_meV_per_atom": 25, "magnetic_order": "none"}, "notes_on_the_results": {"notes": ["Two bands meet at the valence top, to within 5 meV."]}, "run_times": {"this_property": ["r²SCAN+rVV10 single point with band energies (12 atoms, 36 k-points, bands at 27 k-points): 13 s on 4 vCPUs (Intel Xeon).", "r²SCAN+rVV10 single point with band energies, 5 runs (12 atoms, 36 k-points): from 9 s (bands at 158 k-points) to 23 s (bands at 320 k-points) on 16 vCPUs (Intel Xeon), summing to 87 s.", "BoltzTraP2, band interpolation and Boltzmann transport (12 atoms, 7 bands, 481 irreducible k-points): 11 s on 4 vCPUs (Intel Xeon).", "Together these used 25 vCPU-minutes."]}}